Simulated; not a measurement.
{"formula": "NaEuP3O9", "space_group": "P-1", "property": "orbital make-up of the electronic states", "method": {"name": "r²SCAN, with Löwdin's projections of the states", "program": "our DFT code", "known_error": "In our tests on 61 crystals, our DFT code and VASP agreed within 0.05 eV on a centre and 1 point on a share nine times in ten, but another choice of orbitals often changes a share by 10 to 60% of itself, and typically moves a centre by 0.1 eV, or by 0.3 for an early metal's d and 0.7 for a metal's p."}, "notes": ["Our DFT code projects the states on free atoms' orbitals, made orthogonal by Löwdin's method, and our own script averages over energy, so counts and shares are approximate.", "A shell's centre is the mean energy of the middle 80% of its filled states, over all its element's atoms, and its marks are the means around their 10% and 90% points. Its count includes its share of the bonds, so a formally empty shell has one too.", "Energies are from the valence-band top, and states are counted down to −12 eV. A shell may have gaps between its marks, so its centre is a mean and needn't be a level. Weight in a distant band can pull a mark far out, and the centre too.", "The shares of the highest filled and the lowest empty state are means over any states that are degenerate with them. Those within 0.3 eV can differ, since a flatter band nearby can outweigh that state.", "The d shell of Eu is wide enough to take in part of the neighbours' states, so its weight in the filled states can be too high.", "These states are calculated without spin–orbit coupling, which would split Eu 4f.", "The remaining notes are on the crystal's structure and ground state.", "r²SCAN can make the volume of a compound of divalent Eu 5% too small.", "r²SCAN puts europium's filled 4f states too high, so the real gap may be much wider than r²SCAN's.", "r²SCAN can choose the wrong magnetic order, or give one to a crystal that really has none."], "caution": "Some of these results are doubtful; see the notes after them.", "structure": {"cell": {"a": 6.823, "b": 7.146, "c": 7.731, "alpha": 83.93, "beta": 80.53, "gamma": 83.03}, "sites": [["Na", "2i", 0.0349, 0.1289, 0.1556], ["Eu", "2i", 0.4891, 0.7691, 0.8589], ["P", "2i", 0.1039, 0.6182, 0.2237], ["P", "2i", 0.2986, 0.8354, 0.4447], ["P", "2i", 0.3333, 0.2888, 0.7708], ["O", "2i", 0.1306, 0.3548, 0.6985], ["O", "2i", 0.1474, 0.7645, 0.0731], ["O", "2i", 0.1623, 0.4146, 0.1998], ["O", "2i", 0.1908, 0.6675, 0.392], ["O", "2i", 0.247, 0.8432, 0.6383], ["O", "2i", 0.2706, 0.009, 0.3234], ["O", "2i", 0.3178, 0.1147, 0.8978], ["O", "2i", 0.4155, 0.444, 0.8419], ["O", "2i", 0.4672, 0.2445, 0.5863]], "relaxed_in": "r²SCAN", "starting_structure": "a guess, made by putting other elements into another crystal's structure, and relaxing or resizing it with learned potentials"}, "values": {"filled_shells": {"Eu 5d": {"electrons_per_atom": 0.7, "centre_eV": -8.21, "lower_mark_eV": -10.7, "upper_mark_eV": -6.0}, "Eu 4f": {"electrons_per_atom": 7.0, "centre_eV": -0.06, "lower_mark_eV": -0.1, "upper_mark_eV": 0.0}, "P 3p": {"electrons_per_atom": 0.8, "centre_eV": -9.51, "lower_mark_eV": -11.0, "upper_mark_eV": -6.9}, "O 2p": {"electrons_per_atom": 4.6, "centre_eV": -7.72, "lower_mark_eV": -10.5, "upper_mark_eV": -5.8}}, "shares_within_0.3_eV_of_the_valence_band_top_percent": {"Eu 4f": 99}, "shares_within_0.3_eV_of_the_conduction_band_bottom_percent": {"O 2p": 4, "Eu 5d": 3, "P 3p": 1, "the rest": 92}, "shares_of_the_highest_filled_state_percent": {"Eu 4f": 99, "O 2p": 1}, "shares_of_the_lowest_empty_state_percent": {"Eu 5d": 3, "O 2p": 3, "the rest": 94}, "other_spins_edge_below_the_valence_band_top_eV": 5.5, "other_spins_edge_above_the_conduction_band_bottom_eV": 0.12, "top_and_bottom_have_opposite_spins": false}, "ground_state": {"method": "r²SCAN", "program": "our DFT code", "energy_above_hull_meV_per_atom": 15, "magnetic_order": "ferromagnetic", "kind_of_order_is_decided_in_this_method": false}, "notes_on_the_results": {"notes": ["What a shell has below the lowest energy that is counted, as in the 2s bands of N, O and F, is left out, so its count can be short. That limit may run through a band here, so the marks and centres of P 3p and O 2p may depend on it.", "The rest of the states lies in shells that aren't named, such as most elements' outer s, or in no orbital, as between the atoms. At the conduction-band bottom it is so large that the named shells are a poor description. Most metals' empty p shells aren't projected on, so their neighbours' counts and shares take in part of that weight.", "The remaining notes are on the crystal's structure and ground state.", "Going by its formulas, the lowest mixture of competing phases holds more trivalent Eu than the crystal does. r²SCAN binds that ion too weakly, and so puts the crystal too low against that mixture.", "The magnetic order is undecided, since the lowest states are too close to rank with confidence.", "The gap depends on the order: in r²SCAN and on the same k-points, another state, with opposed spins and no net moment, has a gap that is 0.08 eV wider."]}, "run_times": {"this_property": ["Our DFT code, r²SCAN single point with density of states (28 atoms, 80 k-points, 576-point k-mesh for the density of states, spin-polarised): 1.9 min on 16 vCPUs (AMD EPYC)."]}}